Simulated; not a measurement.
{"formula": "Mg3Zn3As4", "space_group": "Cm", "property": "electric field gradients and quadrupole couplings", "method": {"name": "r²SCAN", "program": "dft", "known_error": "In our tests on 74 crystals, 83 quadrupole couplings of various elements lay typically 10% from the measured ones, and within 25% four times in five, though small ones can be far off."}, "notes": ["The gradients are for atoms at rest. Vzz is the tensor's principal value of largest size. A coupling is the size of eQVzz/h, for the isotope's tabulated quadrupole moment Q (Stone, IAEA, INDC(NDS)-0833, 2021). A site's number counts its element's sites in the structure's order."], "caution": "Some of these results are doubtful; see the notes after them.", "structure": {"cell": {"a": 14.36, "b": 4.204, "c": 7.336, "beta": 99.7}, "sites": [["Mg", "2a", 0, 0, 0], ["Mg", "2a", 0.1414, 0, 0.3917], ["Mg", "2a", 0.4977, 0, 0.5275], ["Zn", "2a", 0.3528, 0, 0.1363], ["Zn", "2a", 0.6594, 0, 0.8981], ["Zn", "2a", 0.848, 0, 0.6285], ["As", "2a", 0.1819, 0, 0.0656], ["As", "2a", 0.4167, 0, 0.8217], ["As", "2a", 0.6788, 0, 0.5797], ["As", "2a", 0.9277, 0, 0.3213]], "relaxed_in": "r²SCAN", "starting_structure": "a calculated one from the Alexandria database"}, "values": {"sites": {"Mg1": {"Vzz_1e21_V_per_m2": -0.65, "asymmetry": 0.91, "isotope": "25Mg", "quadrupole_coupling_size_MHz": 3.14, "highest_NQR_line_MHz": 0.843}, "Mg2": {"Vzz_1e21_V_per_m2": 2.81, "asymmetry": 0.08, "isotope": "25Mg", "quadrupole_coupling_size_MHz": 13.5, "highest_NQR_line_MHz": 4.06}, "Mg3": {"Vzz_1e21_V_per_m2": -0.67, "asymmetry": 0.42, "isotope": "25Mg", "quadrupole_coupling_size_MHz": 3.21, "highest_NQR_line_MHz": 0.933}, "Zn1": {"Vzz_1e21_V_per_m2": -3.51, "asymmetry": 0.08, "isotope": "67Zn", "quadrupole_coupling_size_MHz": 10.3, "highest_NQR_line_MHz": 3.1}, "Zn2": {"Vzz_1e21_V_per_m2": 13.5, "asymmetry": 0.01, "isotope": "67Zn", "quadrupole_coupling_size_MHz": 40.0, "highest_NQR_line_MHz": 12.0}, "Zn3": {"Vzz_1e21_V_per_m2": -4.13, "asymmetry": 0.3, "isotope": "67Zn", "quadrupole_coupling_size_MHz": 12.2, "highest_NQR_line_MHz": 3.6}, "As1": {"Vzz_1e21_V_per_m2": -8.06, "asymmetry": 0.21, "Vzz_axis": "towards a neighbouring Mg", "isotope": "75As", "quadrupole_coupling_size_MHz": 60.6, "highest_NQR_line_MHz": 30.5}, "As2": {"Vzz_1e21_V_per_m2": -6.19, "asymmetry": 0.04, "Vzz_axis": "at 60° to its shortest bond (to Mg)", "isotope": "75As", "quadrupole_coupling_size_MHz": 46.5, "highest_NQR_line_MHz": 23.3}, "As3": {"Vzz_1e21_V_per_m2": -10.7, "asymmetry": 0.72, "Vzz_axis": "along b", "isotope": "75As", "quadrupole_coupling_size_MHz": 80.3, "highest_NQR_line_MHz": 43.5}, "As4": {"Vzz_1e21_V_per_m2": -4.75, "asymmetry": 0.28, "Vzz_axis": "at 64° to its shortest bond (to Zn)", "isotope": "75As", "quadrupole_coupling_size_MHz": 35.7, "highest_NQR_line_MHz": 18.1}}}, "ground_state": {"method": "r²SCAN", "program": "dft", "energy_above_hull_meV_per_atom": 69, "magnetic_order": "none"}, "notes_on_the_results": {"notes": ["By Löwdin's projections, As1's p orbital along the axis of Vzz holds 1.66 electrons, and the two across it 1.58 each on average; As2's p orbital along the axis of Vzz holds 1.68 electrons, and the two across it 1.60 each on average; As3's p orbital along the axis of Vzz holds 1.72 electrons, and the two across it 1.60 each on average. These counts move charge from anions to cations, so they compare only between sites with like neighbours, and to about 0.03 electron. In our tests an imbalance of under 0.2 electron followed the gradient poorly.", "Where the asymmetry is near 1, Vzz's sign and axis say little.", "The remaining notes are on the crystal's structure and ground state.", "At its size, the gap in r²SCAN is typically 20 to 40% too narrow, by our tests, and can be under half the real one."]}, "run_times": {"this_property": ["r²SCAN single point with electric field gradients (10 atoms, 200 k-points): 32 s on 4 vCPUs (AMD EPYC).", "r²SCAN single point (10 atoms, 200 k-points): 42 s on 4 vCPUs (AMD EPYC).", "Together these used 4.9 vCPU-minutes."]}}